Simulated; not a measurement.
{"formula": "YPdPtIn", "space_group": "P-3m1", "property": "electric field gradients and quadrupole couplings", "method": {"name": "r²SCAN", "program": "our DFT code", "known_error": "These runs use's own PAW data, which differ from the ground state's."}, "notes": ["The gradients are for atoms at rest. Vzz is the tensor's principal value of largest size. A coupling is the size of eQVzz/h, for the isotope's tabulated quadrupole moment Q (Stone, IAEA, INDC(NDS)-0833, 2021). A site's number counts its element's sites in the structure's order.", "Spin–orbit coupling is left out, which can move the gradients at and beside Pt and In. In our tests it moved some heavy elements' by next to nothing, and Bi's in Bi₂Se₃ by over half.", "We haven't compared a gradient at Pt with measurement, so the known error doesn't cover it."], "caution": "Some of these results are doubtful; see the notes after them.", "values": {"sites": {"Y": {"Vzz_1e21_V_per_m2": -3.91, "asymmetry": 0.0}, "Pd": {"Vzz_1e21_V_per_m2": -4.59, "asymmetry": 0.0, "isotope": "105Pd", "quadrupole_coupling_size_MHz": 73.2, "highest_NQR_line_MHz": 22.0}, "Pt": {"Vzz_1e21_V_per_m2": -9.17, "asymmetry": 0.0, "Vzz_axis": "along c (along its bonds to Pd and Y)"}, "In1": {"Vzz_1e21_V_per_m2": 14.6, "asymmetry": 0.0, "isotope": "115In", "quadrupole_coupling_size_MHz": 272, "highest_NQR_line_MHz": 45.4}, "In2": {"Vzz_1e21_V_per_m2": 18.9, "asymmetry": 0.0, "isotope": "115In", "quadrupole_coupling_size_MHz": 353, "highest_NQR_line_MHz": 58.8}}}, "structure": {"cell": {"a": 4.558, "c": 8.99}, "sites": [["Y", "2d", "1/3", "2/3", 0.2447], ["Pd", "2d", "1/3", "2/3", 0.5835], ["Pt", "2d", "1/3", "2/3", 0.9061], ["In", "1a", 0, 0, 0], ["In", "1b", 0, 0, 0.5]], "relaxed_in": "r²SCAN", "starting_structure": "a calculated one from the Open Quantum Materials Database"}, "ground_state": {"method": "r²SCAN", "program": "our DFT code", "energy_above_hull_meV_per_atom": 7, "magnetic_order": "none"}, "notes_on_the_results": {"notes": ["By Löwdin's projections in our DFT code, Pt's d orbitals hold 9.08 electrons, and dxy + dx²−y² − (dxz + dyz)/2 − dz² is −0.07, with z along the axis of Vzz. These counts move charge from anions to cations, so they compare only between sites with like neighbours, and to about 0.03 electron. A positive imbalance makes Vzz more positive, but uneven p orbitals, which aren't counted, often outweigh it.", "The gradient at Pd and Pt is what is left of large parts that cancel. In our repeats of gradients over 0.3 × 10²¹ V/m² that passed our other checks, our DFT code's and VASP's sizes differed by over a quarter at 3 of 36 sites of Pd.", "At Y, Pd, In1 and In2, a coarser mesh of k-points may change the gradient by up to a quarter, or by 0.04 × 10²¹ V/m² where it is small.", "The remaining notes are on the crystal's structure and ground state.", "The crystal lies 7 meV per atom above another structure of this formula, one from OQMD in space group P6_3mc."]}, "run_times": {"this_property": ["Our DFT code, r²SCAN single point with electric field gradients (8 atoms, 2,916 k-points): 1.7 min on 4 vCPUs (Intel Xeon).", "Our DFT code, r²SCAN single point with electric field gradients on a coarser k-mesh as a check (8 atoms, 1,344 k-points): 17 s on 4 vCPUs (AMD EPYC).", "Our DFT code, r²SCAN single point (8 atoms, 726 k-points): 26 s on 4 vCPUs (AMD EPYC).", "Together these used 9.7 vCPU-minutes."]}}